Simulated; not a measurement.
{"formula": "BaGa4Se7", "space_group": "Pc", "property": "relaxed structure and ground state", "method": {"name": "LDA", "program": "dft", "in_general": "The crystal is relaxed with density functional theory in a plane-wave PAW code, using LDA, the local density approximation, with spin. DFT starts from a learned potential's guess (PET-MAD or PET-OMat) where that lies near the starting structure, and from the starting structure too where the guess goes far. A few collinear magnetic orders are tried wherever a moment survives, and the relaxation keeps the starting symmetry unless such an order lowers it. All this is at 0 K, for perfectly ordered crystals, without zero-point energy, spin–orbit coupling, a Hubbard U or long-range dispersion forces.", "caveats": ["Its PAW files were made for PBE, and in tests two programs' LDA formation energies typically differed by 0.01 eV per atom, and by 0.02 in oxides."]}, "structure": {"cell": {"a": 7.528, "b": 6.417, "c": 14.428, "beta": 121.2}, "sites": [["Ba", "2a", 0, 0.1553, 0], ["Ga", "2a", 0.0736, 0.3378, 0.3217], ["Ga", "2a", 0.3275, 0.1403, 0.8214], ["Ga", "2a", 0.56, 0.3282, 0.3069], ["Ga", "2a", 0.5704, 0.4954, 0.0492], ["Se", "2a", 0.2402, 0.388, 0.51], ["Se", "2a", 0.2343, 0.488, 0.7361], ["Se", "2a", 0.4624, 0.0041, 0.2181], ["Se", "2a", 0.5696, 0.1358, 0.0105], ["Se", "2a", 0.7524, 0.4646, 0.7472], ["Se", "2a", 0.7912, 0.3421, 0.4967], ["Se", "2a", 0.9908, 0.0122, 0.7682]], "relaxed_in": "LDA", "starting_structure": "a measured one from the Crystallography Open Database", "before_relaxation": {"space_group": "Pc", "cell": {"a": 7.625, "b": 6.511, "c": 14.702, "beta": 121.24}, "sites": [["Ba", "2a", 0, 0.1465, 0], ["Ga", "2a", 0.0712, 0.3417, 0.3184], ["Ga", "2a", 0.3265, 0.1368, 0.8212], ["Ga", "2a", 0.5567, 0.3341, 0.3055], ["Ga", "2a", 0.5639, 0.4928, 0.0464], ["Se", "2a", 0.2354, 0.3901, 0.5042], ["Se", "2a", 0.2345, 0.4822, 0.7367], ["Se", "2a", 0.4666, 0.008, 0.2231], ["Se", "2a", 0.558, 0.1367, 0.0075], ["Se", "2a", 0.747, 0.4693, 0.7423], ["Se", "2a", 0.7815, 0.3494, 0.4932], ["Se", "2a", 0.9936, 0.0052, 0.7657]]}}, "values": {"volume_Å3_per_atom": 24.84, "density_g_per_cm3": 5.4, "formation_energy_eV_per_atom": -0.853, "band_gap_eV": 1.56, "least_direct_gap_eV": 1.56, "magnetic_order": "none"}, "measured": ["Measured at 93 K: a = 7.625 Å, b = 6.511 Å, c = 14.702 Å and β = 121.24° (Yao et al., Inorganic Chemistry, 2010; COD 4316718). The relaxed volume is 4.5% smaller. In the measured cell, the relaxed fractional coordinates put every atom within 0.09 Å of its measured place."], "notes_on_the_results": {"notes": ["Relaxed BaGa₄Se₇: space group Pc, 24 atoms in the primitive cell, 24.84 Å³ per atom, 5.40 g/cm³", "Neighbours: Ba has 12 Se at 3.32 to 4.21 Å [BaSe₁₂ anticuboctahedron; 1 more Se at 5.05 Å]. Ga1, Ga2, Ga3 and Ga4 have 4 Se at 2.35 to 2.47 Å [GaSe₄ tetrahedron, angles 97 to 127°]. Se1, Se3, Se4 and Se7 have 2 Ga at 2.35 to 2.38 Å (97 to 101° apart) and 2 Ba (1 at 3.32 to 3.43 and 1 at 3.90 to 4.21 Å). Se2 and Se5 have 3 Ga at 2.41 to 2.47 Å and 1 Ba at 3.70 to 3.71 Å. Se6 has 2 Ga at 2.37 and 2.39 Å (100° apart) and 2 Ba at 3.55 and 3.58 Å. The shortest Ga–Ga distance is 3.54 Å.", "Formation energy: −0.853 eV per atom, from bcc Ba (space group Im-3m), α-Ga (space group Cmce) and trigonal Se (space group P3_121).", "Magnetism: no moments survive from a start with parallel spins.", "Band gap (LDA): 1.56 eV, direct, at Γ."]}, "run_times": {"this_calculation": ["The learned potential PET-MAD, first guess at the structure, which DFT may not use (24 atoms): 13 s on 4 vCPUs (AMD EPYC).", "LDA single point (24 atoms, 18 k-points, spin-polarised): 67 s on 4 vCPUs (Intel Xeon).", "LDA single point (24 atoms, 80 k-points): 25 s on 16 vCPUs (AMD EPYC).", "LDA relaxation (24 atoms, 18 k-points, 7 steps): 31 s on 16 vCPUs (AMD EPYC).", "LDA single point with band energies (24 atoms, 18 k-points, bands at 57 k-points): 43 s on 16 vCPUs (AMD EPYC).", "LDA single point with band energies (24 atoms, 18 k-points, bands at 5 k-points): 88 s on 4 vCPUs (Intel Xeon).", "Together these used 38 vCPU-minutes."]}}